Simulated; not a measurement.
{"formula": "RbPuO3(SeO3)", "space_group": "P1", "property": "magnetic ground state among collinear orders", "method": {"name": "r²SCAN+U (U = 1 eV on Pu)", "program": "dft", "known_error": "Our tests don't give its error for the magnetic order of a compound of Np or Pu, and it can choose the wrong order, or give one to a crystal that really has none."}, "notes": ["The moments are spins alone, and a site's is that within a sphere whose radius is about 0.4 of its atom's shortest bond.", "A label such as O1 counts that element's sites, in the structure's order.", "The values with spin–orbit coupling rest on a further run, with no atom moved and the spins started along c. All the others leave it out. A small change in an actinide's spin doesn't show that the coupling matters little.", "The moments on plutonium are the spins alone, without the orbital moment, which opposes the spin and is usually as large or larger. The real moments on plutonium, and their order, may be quite different, or they may vanish.", "With spin–orbit coupling a gap in r²SCAN+U is usually too narrow, so it needn't be nearer the real one than the gap without."], "caution": "Some of these results are doubtful; see the notes after them.", "values": {"magnetic_order": "ferromagnetic", "kind_of_order_is_decided_in_this_method": false, "net_moment_μB_per_formula_unit": 1.0, "magnetisation_T": 0.066, "site_moments_μB": {"Pu": 1.05, "O1": -0.05, "O4": -0.15, "O5": -0.06, "O6": -0.06}, "with_spin_orbit": {"sizes_of_spin_moments_μB": {"Pu": 0.98, "O": {"from": 0.02, "to": 0.13}}, "net_spin_moment_μB_per_formula_unit": 0.95}, "without_it_on_the_same_k_points": {"sizes_of_spin_moments_μB": {"Pu": 1.05, "O": {"from": 0.02, "to": 0.15}}, "net_spin_moment_μB_per_formula_unit": 1.0}, "list_of_orders": [{"order": "spins opposed in all of the Pu–Pu pairs at 5.63 Å, none at 5.86 Å and all at 6.04 Å", "energy_meV_per_magnetic_atom": -0.2}, {"order": "spins opposed in none of the Pu–Pu pairs at 5.63 Å, none at 5.86 Å and all at 6.04 Å", "energy_meV_per_magnetic_atom": -0.1}, {"order": "spins opposed in all of the Pu–Pu pairs at 5.63 Å, none at 5.86 Å and none at 6.04 Å", "energy_meV_per_magnetic_atom": -0.1}, {"order": "parallel spins", "energy_meV_per_magnetic_atom": 0}]}, "structure": {"cell": {"a": 5.86, "b": 5.634, "c": 6.185, "alpha": 88.97, "beta": 60.08, "gamma": 89.7}, "sites": [["Rb", "1a", 0, 0, 0], ["Pu", "1a", 0.6585, 0.5231, 0.6698], ["Se", "1a", 0.2599, 0.5391, 0.4184], ["O", "1a", 0.0252, 0.7143, 0.3925], ["O", "1a", 0.034, 0.3621, 0.6564], ["O", "1a", 0.366, 0.719, 0.5688], ["O", "1a", 0.4039, 0.3304, 0.9178], ["O", "1a", 0.6208, 0.7394, 0.8917], ["O", "1a", 0.7059, 0.3234, 0.4312]], "relaxed_in": "r²SCAN+U (U = 1 eV on Pu)", "starting_structure": "a calculated one from the Alexandria database"}, "ground_state": {"method": "r²SCAN+U", "program": "dft", "energy_above_hull_meV_per_atom": 205}, "notes_on_the_results": {"notes": ["By their coarse meshes of k-points, the list's energies can be several meV off.", "The lowest orders that were compared lie within 1 meV per magnetic atom of each other, so in this method the crystal would order only below about 10 K, if at all, unless other pairs of spins couple more strongly.", "The magnetic order is undecided, since the lowest states are too close to rank with confidence. One of them has opposed spins and no net moment, and the values are for another.", "No state is clearly lower than this one, of those found from nine collinear starts. The list's distances and energies, per Pu, are from rougher runs with fewer k-points, on the structure relaxed from parallel spins. With the full k-points, and relaxed only where that promised a gain, the best other state lies 0.1 meV per Pu lower. That is so slight that parallel spins are shown by convention. The gap depends on the order: in r²SCAN+U and on the same k-points, another state, with opposed spins and no net moment, has a gap that is 0.06 eV wider. The list leaves out further states, from 0.0 up.", "The electrons with a U may settle in several states, and this is the lowest that a search found in this cell."]}}